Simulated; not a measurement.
{"series": "HI* → H* + I* on Ru(0001)", "what_changes": "the layer that covers the face", "about": "These values are gathered from the members' own records, and the series may have further members that aren't given here. A pair of members is compared in the methods that have both. The methods disagree on it if two put it in opposite orders, each by more than any stated margin, and it's otherwise too close to tell if one is within that margin. Signs are counted likewise. A percentage is null where the mean size is within the margin. Agreement between methods doesn't show that they're right.", "quantities": [{"quantity": "the top above the free molecule, in eV", "methods_and_checks": ["Plane-wave PAW DFT. rev-vdW-DF2 made the structures and vibrations, from starts that learned potentials proposed, and r²SCAN+rVV10, optB88-vdW and RPBE are single points on those structures. optB88-vdW is close kin to rev-vdW-DF2, so their agreement shows little. RPBE has no dispersion, so it binds large fragments too weakly, to the slab and to each other. A star marks what is adsorbed. Energies are electronic, with no zero-point energy unless they say so. PET-MAD ran with D3 dispersion. A covered cell keeps its whole layer, and no barrier to getting through that is counted. Against 15 barriers of small molecules on Ru, Rh, Ir and NiAl, derived from measurements (three are those of functionals that match molecular beams, one of them RPBE), the mean absolute error was 0.41 eV (46% of the mean size) in rev-vdW-DF2, 0.50 (55%) in r²SCAN+rVV10, 0.35 (39%) in optB88-vdW and 0.16 (18%) in RPBE. On average rev-vdW-DF2 put the 7 from the gas 0.56 eV (77%) too low, the 5 splittings on the surface 0.29 eV (31%) too low and the 3 recombinations 0.28 eV (22%) too high. In rev-vdW-DF2, 29 differences between them of over 0.2 eV (0.87 on average) were 58% off, and 86% had the right sign. So rev-vdW-DF2 missed our pass mark (0.2 eV and 25%, with differences under 50% off and 85% right in sign). RPBE met it. Trends between faces are barely tested. No measured case had a halogen, a precursor or a large ligand, or was on Mo or a silicide. That check is of clean faces. Among spectators only two values were checked, water's binding among O on Ru and CO's barrier to burning among O on Rh (with 0.44 of a layer, against the measured 0.5), and the mean absolute error was 0.18 eV (20% of the mean size) in rev-vdW-DF2, 0.33 (37%) in r²SCAN+rVV10, 0.18 (21%) in optB88-vdW and 0.27 (30%) in RPBE. These are too few for a pass."], "members": [{"member": "PhEt*, 2 in the cell, or 1.3 a nm² (PhEt is ethylbenzene, C8H10)", "note": "Its own record lists doubts.", "rev-vdW-DF2": -0.61, "r²SCAN+rVV10": -0.7, "optB88-vdW": -0.57, "RPBE": 0.21}, {"member": "cod*, 2 in the cell, or 1.3 a nm² (cod is 1,5-cyclooctadiene, C8H12)", "note": "The saddle's mode hardly changes the reacting I–H distance, so it's mainly another motion, such as a turn, a slide or an approach to the slab. Its own record lists doubts.", "rev-vdW-DF2": -0.57, "r²SCAN+rVV10": -0.65, "optB88-vdW": -0.5, "RPBE": 0.05}, {"member": "dmbd*, 2 in the cell, or 1.3 a nm² (dmbd is 2,3-dimethylbutadiene, C6H10)", "note": "Its own record lists doubts.", "rev-vdW-DF2": -0.57, "r²SCAN+rVV10": -0.67, "optB88-vdW": -0.51, "RPBE": 0.25}, {"member": "dmpd*, 2 in the cell, or 1.3 a nm² (dmpd is 2,4-dimethylpentadienyl, C7H11)", "note": "The saddle's mode hardly changes the reacting I–H distance, so it's mainly another motion, such as a turn, a slide or an approach to the slab. Its own record lists doubts.", "rev-vdW-DF2": -0.58, "r²SCAN+rVV10": -0.61, "optB88-vdW": -0.6, "RPBE": 0.12}, {"member": "hfac*, 2 in the cell, or 1.3 a nm² (hfac is hexafluoroacetylacetonate, C5HO2F6)", "note": "The saddle's mode hardly changes the reacting I–H distance, so it's mainly another motion, such as a turn, a slide or an approach to the slab. Its own record lists doubts.", "rev-vdW-DF2": -0.96, "r²SCAN+rVV10": -1.08, "optB88-vdW": -0.92, "RPBE": -0.14}, {"member": "(Cp)*, 3 in the cell, or 1.9 a nm² (Cp is cyclopentadienyl, C5H5)", "note": "Its own record lists doubts.", "rev-vdW-DF2": -0.51, "r²SCAN+rVV10": -0.6, "optB88-vdW": -0.46, "RPBE": 0.25}, {"member": "(EtCp)*, 3 in the cell, or 1.9 a nm² (EtCp is ethylcyclopentadienyl, C7H9)", "note": "Its own record lists doubts.", "rev-vdW-DF2": -0.55, "r²SCAN+rVV10": -0.67, "optB88-vdW": -0.52, "RPBE": 0.6}, {"member": "(MeCp)*, 3 in the cell, or 1.9 a nm² (MeCp is methylcyclopentadienyl, C6H7)", "note": "Its own record lists doubts.", "rev-vdW-DF2": -0.59, "r²SCAN+rVV10": -0.68, "optB88-vdW": -0.55, "RPBE": 0.18}, {"member": "chd*, 3 in the cell, or 1.9 a nm² (chd is 1,3-cyclohexadiene, C6H8)", "note": "The saddle's mode hardly changes the reacting I–H distance, so it's mainly another motion, such as a turn, a slide or an approach to the slab. Its own record lists doubts.", "rev-vdW-DF2": -0.74, "r²SCAN+rVV10": -0.7, "optB88-vdW": -0.77, "RPBE": 0.12}, {"member": "CH2CHCHCH2*, 2 in the cell, or 2.0 a nm²", "note": "Its own record lists doubts.", "rev-vdW-DF2": -0.58, "r²SCAN+rVV10": -0.69, "optB88-vdW": -0.51, "RPBE": 0.36}, {"member": "acac*, 4 in the cell, or 2.5 a nm² (acac is acetylacetonate, C5H7O2)", "note": "The saddle's mode hardly changes the reacting I–H distance, so it's mainly another motion, such as a turn, a slide or an approach to the slab. Its own record lists doubts. ", "r²SCAN+rVV10": -0.16, "optB88-vdW": -0.09, "RPBE": 0.71}, {"member": "CH2CHCH2*, 3 in the cell, or 2.9 a nm²", "note": "Its own record lists doubts.", "rev-vdW-DF2": -0.6, "r²SCAN+rVV10": -0.68, "optB88-vdW": -0.65, "RPBE": 0.24}, {"member": "PF3*, 3 in the cell, or 2.9 a nm²", "note": "The saddle's mode hardly changes the reacting I–H distance, so it's mainly another motion, such as a turn, a slide or an approach to the slab. Its own record lists doubts.", "rev-vdW-DF2": -0.99, "r²SCAN+rVV10": -1.13, "optB88-vdW": -0.95, "RPBE": -0.12}, {"member": "tmm*, 3 in the cell, or 2.9 a nm² (tmm is trimethylenemethane, C4H6)", "note": "Its own record lists doubts.", "rev-vdW-DF2": -0.03, "r²SCAN+rVV10": -0.15, "optB88-vdW": 0.07, "RPBE": 1.23}, {"member": "Me-amd*, 5 in the cell, or 3.1 a nm² (Me-amd is N,N'-dimethylacetamidinate, C4H9N2)", "note": "The saddle's mode hardly changes the reacting I–H distance, so it's mainly another motion, such as a turn, a slide or an approach to the slab. Its own record lists doubts.", "rev-vdW-DF2": -0.08, "r²SCAN+rVV10": -0.29, "optB88-vdW": 0.05, "RPBE": 1.49}, {"member": "I*, 6 in the cell, or 5.9 a nm²", "note": "The saddle's mode hardly changes the reacting I–H distance, so it's mainly another motion, such as a turn, a slide or an approach to the slab. Its own record lists doubts.", "rev-vdW-DF2": -0.55, "r²SCAN+rVV10": -0.7, "optB88-vdW": -0.54, "RPBE": 0.38}, {"member": "CH3*, 7 in the cell, or 6.9 a nm²", "note": "The saddle's mode hardly changes the reacting I–H distance, so it's mainly another motion, such as a turn, a slide or an approach to the slab. Its own record lists doubts.", "r²SCAN+rVV10": -0.04, "optB88-vdW": -0.12, "RPBE": 0.81}, {"member": "Cl*, 7 in the cell, or 6.9 a nm²", "note": "Its own record lists doubts.", "rev-vdW-DF2": -0.11, "r²SCAN+rVV10": -0.21, "optB88-vdW": -0.09, "RPBE": 0.86}, {"member": "CO*, 10 in the cell, or 9.8 a nm²", "note": "The saddle's mode hardly changes the reacting I–H distance, so it's mainly another motion, such as a turn, a slide or an approach to the slab. Its own record lists doubts.", "rev-vdW-DF2": -0.59, "r²SCAN+rVV10": -0.74, "optB88-vdW": -0.53, "RPBE": 0.63}, {"member": "F*, 12 in the cell, or 11.8 a nm²", "note": "Its own record lists doubts.", "r²SCAN+rVV10": -0.13, "optB88-vdW": 0.04, "RPBE": 1.06}, {"member": "O*, 12 in the cell, or 11.8 a nm²", "note": "The saddle's mode hardly changes the reacting I–H distance, so it's mainly another motion, such as a turn, a slide or an approach to the slab. Its own record lists doubts.", "rev-vdW-DF2": -0.33, "r²SCAN+rVV10": -0.48, "optB88-vdW": -0.34, "RPBE": 0.44}]}]}